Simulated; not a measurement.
{"film": "amorphous In–Ga–Zn oxide (In:Ga:Zn = 5:1:6)", "defect": "an oxygen vacancy", "method": "Plane-wave PAW DFT in VASP 6.6.1, with the potentials In_d, Ga_d_GW, Zn, O and H, at 450 eV, in a periodic amorphous cell of about 72 metal atoms, made self-consistent at the one k-point (¼, ¼, ¼). Each run begins with a rough one in PBEsol, which in a charged cell gives a BRMIX warning, as it starts from neutral atoms. Every run is a single point at a structure that r²SCAN relaxed in our DFT code, in a cell that a learned potential had quenched. A defect's structure is a minimum from a search about one site. It needn't be the lowest there, nor its charge the stable one. The cell has one defect for about 100 O, and a uniform background cancels any charge. Its O are matched to the perfect film's by the least movement, which also names any vacant site, and a distance from the defect is from the nearest of that site and its H. r²SCAN and LAK are meta-GGAs, and HSE06 is a screened hybrid. A quadrupole coupling, as NMR sees it, is C_Q = eQV_zz/h, where V_zz is the largest principal value in size of the electric field gradient at the nucleus, with the atoms at rest and no spin. η is that tensor's asymmetry, from 0 to 1, and near 1 the sign of C_Q means little. Q is 2.85783 for ²H, −25.58 for ¹⁷O, 772 for ¹¹⁵In, 107 for ⁷¹Ga and 122 for ⁶⁷Zn, in mb (Pyykkö, Mol. Phys. 116, 1328, 2018), the last good to 8%. The cores are frozen, so their polarisation is left out. The atoms described are any H, any hydroxyl's O, the nearest metal to any H on metal and, where electrons are trapped, the nearby metal or pair of metals whose spheres gain most s electrons in r²SCAN. Beside an H, those must also match the metals that hold the electrons in our DFT code. If that leaves no O or no metal, the most changed one is added, which is that within 4 Å whose 1s level the defect moves most, up or down. In, Ga and Zn count as bonded to O within 2.65, 2.35 and 2.5 Å, and to H within 2.45, 2.2 and 2.25, and H to O within 1.3.", "film's_making": "The film is modelled by 7 cubic, periodic and stoichiometric cells of 162 atoms, with no surface and no hydrogen of their own. A learned potential cooled each from a melt, at 10 K/ps from 1,900 to 700 K, at no pressure. 1 more of this film's cells was dropped for beginning to crystallise. r²SCAN relaxed the cells to zero pressure, though a cube keeps a shear stress of about 1 GPa, and aged them: it put a vacancy (neutral, and +2) or a proton at each O, or a hydride beside each metal atom, relaxed, undid that and relaxed again, and kept any form that was over 0.04 eV lower with no O–O or metal–metal bond. A wider search can still find lower ones. A sputtered or ALD film isn't made so, and its structure may differ.", "known_errors": "Against PySCF's r²SCAN with all electrons in 11 small molecules, the gradients at In, Ga and Zn were on average 10 to 12% too small with the usual potentials, and 2 to 4% with semicore ones, which free the next s and p shells. With either they were about 4% too small at O, and 3% too large at H. In four cells of amorphous InGaZnO₄, semicore potentials raised In's by 10%, Ga's by 9% and Zn's by 4%. No value here is corrected for that. In five defects' cells with the usual potentials, a cutoff of 600 eV or four k-points moved an element's in r²SCAN by under 1% on average. No larger cell was tried, and no second code has repeated a film.", "lab_check": "Against seven measured couplings of Zn, Ga and O in crystalline oxides and hydroxides, r²SCAN's median miss was 20%, which misses our bar of 15%, LAK's 20% and HSE06's 18%. r²SCAN's were 20 to 26% too small at three Ga, 43% at the one Zn, and up to 17% too large at three O. With semicore potentials, which we tried afterwards, its median miss was 18%. We found none at In or H, or in a film.", "series": "Quadrupole couplings: oxygen vacancies in amorphous In–Ga–Zn oxide (In:Ga:Zn = 5:1:6)", "cell": {"name": "cell 6, site 120", "atoms_with_no_defect": "In30 Ga6 Zn36 O90", "side_Å": 12.75, "film's_density_g/cm³": 6.14}, "charge": "0", "metals_about_the_vacant_site_in_the_perfect_film": "In2Zn2", "atoms_within_4_Å_of_the_defect_or_described_below,_by_their_numbers_in_this_cell,_xyz_in_Å": "the vacant site: 0.00 0.00 0.00; In 4: -0.12 0.65 -1.54; Zn 37: 0.30 -0.15 1.65; In 10: 1.95 -1.31 -0.44; O 96: -1.51 -0.94 1.91; Zn 42: -2.53 0.33 0.85; O 86: 0.42 -2.74 -0.26; O 90: 1.91 -1.25 1.74; Zn 67: -1.06 -2.66 1.07; O 147: 1.36 2.29 -1.54; O 87: -1.86 1.99 -1.52; O 100: 2.13 -0.40 -2.31; O 77: 0.46 1.25 2.94; O 110: -1.74 -1.55 -2.34; Zn 55: -0.70 2.64 2.34; O 152: -2.46 2.04 1.68; O 108: -3.72 -0.31 -0.46; O 72: -0.23 1.21 -3.66; Zn 70: -3.08 -2.11 -1.03; O 85: -0.62 3.80 0.75; O 73: 3.94 0.06 -0.32; In 23: 3.25 1.49 -1.76", "about_this_form": ["In r²SCAN this form's highest filled level lies 0.3 to 0.7 eV under the conduction edge. "], "nuclei": [{"nucleus": "¹⁷O of atom 96", "is": "the most changed O within 4 Å", "neighbours_(and_how_many_O_each_metal_has)": "Zn at 1.94 Å (3 O), Zn at 1.97 Å (4 O), Zn at 1.99 Å (3 O), Zn at 2.03 Å (4 O)", "from_the_defect_Å": 2.61, "in_the_perfect_film": "Zn at 1.94 Å (4 O), Zn at 1.96 Å (4 O), Zn at 1.99 Å (4 O), Zn at 2.00 Å (4 O)", "moved_from_there_Å": 0.16, "in_the_perfect_film_in_r²SCAN": {"C_Q_MHz": -2.0, "η": 0.63}, "C_Q_MHz": {"r²SCAN": -2.16, "LAK": -2.01, "HSE06": -2.25}, "η": {"r²SCAN": 0.71, "LAK": 0.67, "HSE06": 0.7}}, {"nucleus": "¹¹⁵In of atom 4", "is": "a metal with a share of the trapped electrons", "neighbours": "O at 2.20, 2.20, 2.21 and 2.60 Å; nearest metal In at 3.06 Å", "from_the_defect_Å": 1.67, "in_the_perfect_film": "O at 2.05, 2.07, 2.24, 2.25, 2.34 and 2.40 Å; nearest metal In at 3.18 Å", "moved_from_there_Å": 0.48, "s_electrons_gained_in_r²SCAN": 0.16, "in_the_perfect_film_in_r²SCAN": {"C_Q_MHz": -329, "η": 0.19}, "C_Q_MHz": {"r²SCAN": -260, "LAK": -272, "HSE06": -284}, "η": {"r²SCAN": 0.66, "LAK": 0.6, "HSE06": 0.62}}], "other_atoms_within_4_Å": {"columns": "the atom (and its neighbours), its distance from the defect in Å, C_Q in MHz in the perfect film in r²SCAN, the same here in r²SCAN, LAK and HSE06, and η here in r²SCAN", "rows": ["Zn 37 (3 O, was 4 O) 1.68 22.0 29.3 28.9 29.5 0.24", "In 10 (5 O, was 6 O) 2.39 -158 -181 177 -192 1.00", "Zn 42 (3 O, was 4 O) 2.69 17.0 46.4 47.2 46.8 0.31", "O 86 (In2Zn2, was In2Zn) 2.79 4.06 4.31 4.00 4.51 0.29", "O 90 (InZn3) 2.86 2.51 2.94 2.69 3.04 0.94", "Zn 67 (4 O) 3.05 15.9 12.5 12.8 12.6 0.16", "O 147 (In3) 3.08 4.59 4.47 4.12 4.67 0.18", "O 87 (In4) 3.12 1.80 1.74 1.53 1.86 0.90", "O 100 (In4) 3.17 -3.40 -3.44 -3.09 -3.58 0.65", "O 77 (Zn4) 3.23 3.02 2.29 2.09 2.40 0.64", "O 110 (InZn2, was In2Zn2) 3.30 -1.21 1.00 0.97 1.18 0.39", "Zn 55 (4 O) 3.59 18.3 17.4 17.7 17.9 0.82", "O 152 (In2Zn2) 3.61 -2.31 1.87 1.77 1.96 0.64", "O 108 (InZn3) 3.76 -2.25 -1.37 -1.34 -1.43 0.60", "O 72 (In2Ga) 3.86 4.66 4.07 3.79 4.27 0.70", "Zn 70 (4 O) 3.88 -8.2 7.5 7.5 7.7 0.58", "O 85 (InGaZn) 3.92 5.04 5.00 4.59 5.24 0.40", "O 73 (In2Ga2) 3.95 3.03 3.23 3.10 3.33 0.38", "In 23 (5 O) 3.99 -121 115 114 123 0.38"]}, "run_times": ["r²SCAN ground state, with core levels and field gradients, in VASP, 2 runs (161 to 162 atoms): 484 to 634 s each on 16 vCPUs (Intel Xeon).", "LAK ground state, with core levels and field gradients, in VASP (161 atoms): 662 s on 16 vCPUs (AMD EPYC).", "HSE06 ground state, with core levels and field gradients, in VASP (161 atoms): 2,735 s on 16 vCPUs (Intel Xeon)."]}